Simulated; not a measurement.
{"formula": "PbHfBr6", "space_group": "C2/m", "property": "spin–orbit splittings at the band edges", "method": {"name": "r²SCAN with spin–orbit coupling", "program": "dft", "known_error": "In our tests on 11 semiconductors with no atom heavier than tellurium, r²SCAN's split-off energies were typically 5% under the measured ones (in Carrier and Wei, arXiv:cond-mat/0403409), while its gaps are usually too narrow, and its spin splittings have had only one test against measurement (Sakano et al., arXiv:1205.3005)."}, "notes": ["The bands, and so the gap, were made self-consistent with spin–orbit coupling, with no atom moved.", "The crystal has an inversion, which with time reversal keeps every level twofold, so no band's spins are split.", "Coordinates of k are in the reciprocal axes of the conventional cell.", "The remaining notes are on the crystal's structure and ground state.", "The gap of a halide in r²SCAN+rVV10 is typically 25 to 35% too narrow, by our tests.", "With spin–orbit coupling a gap in r²SCAN+rVV10 is usually too narrow, so it needn't be nearer the real one than the gap without."], "values": {"r²SCAN_gap_without_the_coupling_eV": 3.19, "r²SCAN_gap_with_the_coupling_eV": 2.72, "valence_top_at": "zone-boundary point k = (0.5, 0.5, 0)", "conduction_bottom_at": "zone-boundary point k = (0.5, 0.5, 0)", "valence_spin_splitting_meV": 0, "valence_spin_splitting_coefficient_α_eV_Å": 0, "conduction_spin_splitting_meV": 0, "conduction_spin_splitting_coefficient_α_eV_Å": 0}, "structure": {"cell": {"a": 7.058, "b": 11.395, "c": 6.878, "beta": 106.67}, "sites": [["Pb", "2a", 0, 0, 0], ["Hf", "2d", 0, 0.5, 0.5], ["Br", "4i", 0.2489, 0, 0.7109], ["Br", "8j", 0.205, 0.3354, 0.7339]], "relaxed_in": "r²SCAN+rVV10", "starting_structure": "a calculated one from the Alexandria database"}, "ground_state": {"method": "r²SCAN+rVV10", "program": "dft", "energy_above_hull_meV_per_atom": 31, "magnetic_order": "none"}, "notes_on_the_results": {"notes": ["Without the coupling, the conduction edge at the zone-boundary point k = (0, 1, 0.5) has three levels within 339 meV. With it, the second pair of levels there lies 540 meV higher than the first, and the third 702 meV higher. The closest fit to one threefold level has a split-off energy of 559 meV. That doesn't count as a value, since levels so far apart may be unrelated, and fit by chance.", "Without the coupling, the valence edge isn't a threefold level that lies clear of the other bands, so it gets no split-off energy."]}, "run_times": {"this_property": ["r²SCAN single point, 2 runs (8 atoms): 9 s (32 k-points) and 30 s (160 k-points) on 4 vCPUs (Intel Xeon).", "r²SCAN single point with band energies, 2 runs (8 atoms, 32 k-points): 20 s (bands at 32 k-points) and 37 s (bands at 64 k-points) on 4 vCPUs (Intel Xeon).", "r²SCAN+SOC single point with band energies (8 atoms, 32 k-points, with a search for the band edges over many further k-points): 10 s on 16 vCPUs (Intel Xeon).", "Together these used 9.1 vCPU-minutes."]}}